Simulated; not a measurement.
{"formula": "Zr2Ni4InAl", "space_group": "P-3m1", "property": "electric field gradients and quadrupole couplings", "method": {"name": "r²SCAN", "program": "our DFT code", "known_error": "In our tests on 74 crystals, 83 quadrupole couplings of various elements lay typically 10% from the measured ones, and within 25% four times in five, though small ones can be far off."}, "notes": ["The gradients are for atoms at rest. Vzz is the tensor's principal value of largest size. A coupling is the size of eQVzz/h, for the isotope's tabulated quadrupole moment Q (Stone, IAEA, INDC(NDS)-0833, 2021). A site's number counts its element's sites in the structure's order.", "Spin–orbit coupling is left out, which can move the gradients at and beside In. In our tests it moved some heavy elements' by next to nothing, and Bi's in Bi₂Se₃ by over half."], "caution": "Some of these results are doubtful; see the notes after them.", "structure": {"cell": {"a": 4.183, "c": 8.033}, "sites": [["Zr", "2d", "1/3", "2/3", 0.2554], ["Ni", "2d", "1/3", "2/3", 0.582], ["Ni", "2d", "1/3", "2/3", 0.9048], ["In", "1a", 0, 0, 0], ["Al", "1b", 0, 0, 0.5]], "relaxed_in": "r²SCAN", "starting_structure": "a calculated one from the Open Quantum Materials Database"}, "values": {"sites": {"Zr": {"Vzz_1e21_V_per_m2": -5.25, "asymmetry": 0.0, "isotope": "91Zr", "quadrupole_coupling_size_MHz": 22.4, "highest_NQR_line_MHz": 6.71}, "Ni1": {"Vzz_1e21_V_per_m2": -2.2, "asymmetry": 0.0, "isotope": "61Ni", "quadrupole_coupling_size_MHz": 8.64, "highest_NQR_line_MHz": 4.32}, "Ni2": {"Vzz_1e21_V_per_m2": -3.22, "asymmetry": 0.0, "isotope": "61Ni", "quadrupole_coupling_size_MHz": 12.6, "highest_NQR_line_MHz": 6.31}, "In": {"Vzz_1e21_V_per_m2": 18.9, "asymmetry": 0.0, "isotope": "115In", "quadrupole_coupling_size_MHz": 354, "highest_NQR_line_MHz": 58.9}, "Al": {"Vzz_1e21_V_per_m2": 3.96, "asymmetry": 0.0, "Vzz_axis": "along c", "isotope": "27Al", "quadrupole_coupling_size_MHz": 14.0, "highest_NQR_line_MHz": 4.21}}}, "ground_state": {"method": "r²SCAN", "program": "our DFT code", "energy_above_hull_meV_per_atom": 30, "magnetic_order": "none"}, "notes_on_the_results": {"notes": ["By Löwdin's projections, Al's p orbital along the axis of Vzz holds 0.74 electrons, and the two across it 0.95 each on average. These counts move charge from anions to cations, so they compare only between sites with like neighbours, and to about 0.03 electron. In our tests such counts followed large changes of a gradient, but not always those of about 10%.", "The gradient at Ni1 and Ni2 is less sure than the known error says. In our repeats of gradients over 0.3 × 10²¹ V/m² that passed our other checks, our DFT code's and VASP's sizes differed by over a quarter at 17 of 48 sites of Ni and 12 of 44 of Ir, against 4% of all others.", "At Zr, Ni1, Ni2 and In, a coarser mesh of k-points may change the gradient by up to a quarter, or by 0.04 × 10²¹ V/m² where it is small."]}, "run_times": {"this_property": ["Our DFT code, r²SCAN single point with electric field gradients, 2 runs (8 atoms): 19 s (1,800 k-points) and 41 s (4,000 k-points) on 16 vCPUs (Intel Xeon).", "Our DFT code, r²SCAN single point (8 atoms, 882 k-points): 77 s on 4 vCPUs (Intel Xeon).", "Together these used 21 vCPU-minutes."]}}